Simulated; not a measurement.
{"formula": "VRhP", "space_group": "Pnma", "property": "magnetic ground state among collinear orders", "method": {"name": "r²SCAN", "program": "dft", "known_error": "On insulators without a U in our tests, it told rightly whether a magnet has a net moment or is an antiferromagnet in 124 of 135, missed measured ordered moments by 0.4 μB on average, and gave an order to 9 of 22 that really have none. Its competing phases and elements may have used any of our builds. Put on one zero, their energies agreed within 0.13 meV per atom in nine of ten, but about one magnetic run in fifty ended in another state."}, "notes": ["The moments are spins alone, and a site's is that within a sphere whose radius is about 0.4 of its atom's shortest bond."], "caution": "Some of these results are doubtful; see the notes after them.", "values": {"magnetic_order": "antiferromagnetic", "kind_of_order_is_decided_in_this_method": true, "net_moment_μB_per_formula_unit": 0.0, "site_moments_μB": {"V": [1.66, -1.66]}, "list_of_orders": [{"order": "the ground state's order (spins opposed in all of the V–V pairs at 3.04 Å and all at 3.26 Å)", "energy_meV_per_magnetic_atom": -108}, {"order": "spins opposed in all of the V–V pairs at 3.04 Å and none at 3.26 Å", "energy_meV_per_magnetic_atom": -45}, {"order": "spins opposed in none of the V–V pairs at 3.04 Å and all at 3.26 Å (1.3 μB on V)", "energy_meV_per_magnetic_atom": -19.0}, {"order": "spins opposed in half of the V–V pairs at 3.04 Å and all at 3.26 Å", "energy_meV_per_magnetic_atom": -18.3}, {"order": "parallel spins (1.0 μB on V)", "energy_meV_per_magnetic_atom": 0}]}, "structure": {"cell": {"a": 6.113, "b": 3.723, "c": 6.997}, "sites": [["V", "4c", 0.0283, 0.25, 0.1699], ["Rh", "4c", 0.1456, 0.25, 0.5655], ["P", "4c", 0.257, 0.25, 0.8771]], "relaxed_in": "r²SCAN", "starting_structure": "a calculated one, made by putting other elements into a structure from the Materials Project or the Crystallography Open Database and relaxing it with the learned potential PET-OMat"}, "ground_state": {"method": "r²SCAN", "program": "dft", "energy_above_hull_meV_per_atom": 0}, "notes_on_the_results": {"notes": ["By their coarse meshes of k-points, the list's energies can be several meV off.", "Spins are opposed in all of the V–V pairs at 3.04 Å and in all at 3.26 Å. The spins form alternating (110) layers, 1.6 Å apart.", "This is the lowest state found from 21 collinear starts. The list's distances and energies, per V, are from rougher runs with fewer k-points, on one structure close to the final one. With the two compared states relaxed and with the full k-points, this state lies 86 meV per V below parallel spins. The list leaves out further states, from +18.8 up.", "Calculated moments can open a gap as narrow as this crystal's in one that is really a metal, as r²SCAN's do in TaSe₂, though a real gap may also be wider."]}}